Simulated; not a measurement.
{"formula": "BaGa2O4", "space_group": "C2", "property": "elastic stiffness", "method": {"name": "r²SCAN, from the stresses under strains of about 1% with the atoms relaxed, at 0 K", "program": "dft", "known_error": "In our tests of r²SCAN on semiconductors and insulators without moments, the bulk modulus was typically 6% from the measured one (167 crystals), and the shear modulus 4%, mostly too high (57)."}, "notes": ["The constants are the independent ones, in Voigt's notation, with x along a and y in the plane of a and b.", "The first three moduli are a polycrystal's, as Hill's means of Reuss's and Voigt's bounds, and they give the sound speeds and the Debye temperature. The hydrostatic bulk modulus is a single crystal's, in the limit of zero pressure. The minimum conductivity is Cahill's estimate of what vibrations alone would carry in the same solid fully disordered, at high temperature, and isn't the crystal's.", "An elastically stable crystal can still have unstable vibrations.", "The remaining notes are on the crystal's structure and ground state.", "The gap in r²SCAN is typically 20 to 30% too narrow, by our tests."], "caution": "Some of these results are doubtful; see the notes after them.", "values": {"bulk_modulus_GPa": 56.3, "shear_modulus_GPa": 10.0, "young_modulus_GPa": 28.4, "poisson_ratio": 0.42, "elastically_stable": true, "elastic_constants_GPa": {"C11": 156, "C12": 55.3, "C13": 60.8, "C22": 50.3, "C23": 36.5, "C33": 85.5, "C44": 4.5, "C55": 29.0, "C66": 6.7, "C15": 7.5, "C25": -0.7, "C35": 7.3, "C46": -4.8}, "density_g_per_cm3": 4.65, "hydrostatic_bulk_modulus_GPa": 46.3, "bulk_modulus_bounds_GPa": [46.3, 66.4], "shear_modulus_bounds_GPa": [2.7, 17.3], "universal_anisotropy_index": 27, "bulk_over_shear_modulus": 5.61, "young_moduli_along_x_y_z_GPa": [87.2, 26.4, 53.3], "linear_compressibilities_along_x_y_z_per_TPa": [-2.19, 18.3, 5.47], "longitudinal_sound_speed_km_per_s": 3.87, "transverse_sound_speed_km_per_s": 1.47, "mean_sound_speed_km_per_s": 1.67, "debye_temperature_K": 192, "minimum_lattice_thermal_conductivity_W_per_m_K": 0.56}, "structure": {"cell": {"a": 5.501, "b": 10.366, "c": 8.57, "beta": 95.6}, "sites": [["Ba", "2a", 0, 0, 0], ["Ba", "2b", 0, 0.0782, 0.5], ["Ga", "4c", -0.0052, 0.7412, 0.3113], ["Ga", "4c", 0.0647, 0.319, 0.1838], ["O", "2a", 0, 0.4062, 0], ["O", "2b", 0, 0.6568, 0.5], ["O", "4c", 0.166, 0.9026, 0.7097], ["O", "4c", 0.1878, 0.2616, 0.7172], ["O", "4c", 0.2499, 0.6655, 0.8245]], "relaxed_in": "r²SCAN", "starting_structure": "a calculated one from the Alexandria database"}, "ground_state": {"method": "r²SCAN", "program": "dft", "energy_above_hull_meV_per_atom": 129, "magnetic_order": "none"}, "notes_on_the_results": {"notes": ["The crystal is so anisotropic that its polycrystal's moduli are only a rough guide. The stiffness against a strain in the proportions ε₄ = 1, ε₆ = 0.8 is so near zero that a small error could make the crystal unstable.", "With so soft a strain, the shear modulus, and all that follows from that, is rough.", "The remaining notes are on the crystal's structure and ground state.", "The crystal lies 129 meV per atom above another structure of this formula, one built by analogy with a form of BaFe₂O₄, in space group Cmc2_1."]}, "run_times": {"this_property": ["r²SCAN relaxation in a fixed cell for the elastic constants, 9 runs (14 atoms, 81 k-points): from 12 s (2 steps) to 56 s (6 steps) on 16 vCPUs (Intel Xeon), summing to 5.3 min."]}}